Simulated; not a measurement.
{"material": "amorphous Al₀.₈Dy₀.₂O₁.₅ on Ge", "family": "amorphous insulators on silicon, germanium and other cubic channels", "design": {"channel": "Ge", "host": "Al", "guest": "Dy", "share": 0.2, "nitrogen": 0}, "what": "band alignment of amorphous Al₀.₈Dy₀.₂O₁.₅ and Ge(001), as the mean of 10 stacks", "method": "A stack is periodic, with two abrupt interfaces on Ge(001), and has no native oxide, interlayer or hydrogen. No fixed charge is added. The insulator has just enough extra anions to take the electrons of the faces' cut bonds. The insulator was melted and quenched between the faces by the learned potential PET-MAD, with every mass set to 25 u, under restraints that keep the channel whole, its back bonds free of anions, the anions apart and the film unpolarised. Then r²SCAN relaxed it for up to about eight steps at one k-point, with the channel's inner planes held, and lined up the two sides by the potentials at their atoms. The insulator's edges are medians over 6 cells of the glass alone, which PET-MAD quenched and r²SCAN relaxed. They are from PBE0 with 1/ε∞ of exact exchange, in one snapshot of PET-MAD's zero-point and 300 K vibrations. The channel's edges are HSE06's at r²SCAN's lattice, with the valence edge raised as spin–orbit coupling raises r²SCAN's. The code is our DFT code, but for the channel's lattice and spin–orbit shift and the glass's ε∞, which are VASP's. VASP is version 6.6.1, in our patched build r9 for the channel, and our patched build r10 for the permittivity. Stacks and cells of the glass are tested by their structures, with limits of our own, and those that fail are left out of the means. A stack fails if no chain of bonds leads through its insulator, if it holds a molecule of N₂, or if it partly crystallised. A cell of the glass fails for either of the last two reasons, and also counts as partly crystallised if neighbouring cations' bond-order vectors q₆ overlap by over 0.5 on average. One with a bond between two anions is also run in r²SCAN on 2×2×2 k-points, and fails unless it has a gap of at least 0.5 eV there. Any that fail several tests are counted under only one. The method's own check against measurements was made without these tests. PET-MAD gives forces in two ways, as the gradient of its energy and by a quicker direct prediction, which needn't agree with it. The glass alone was quenched with the gradient. The stacks, and the glasses in the method's own check against measurements, were quenched with the direct forces. On average, the middles of the stacks' films are 92% as dense as the glass. In 3 of the 10 stacks that count, the potential bends inside the channel as if that had lost electrons to the film. The optical permittivity is from r²SCAN in VASP.", "check_against_measurements": {"summary": "This method failed its check, against internal photoemission from one group on 12 channels and photoemission from seven groups on silicon. Between channels, a change in the insulator's conduction edge over the channel's valence edge was 0.68 eV off (root mean square), where 0.5 was allowed and predicting no change gives 0.70. A change of insulator was 0.69 eV off for electrons, against 0.64, and 0.87 for holes, against 0.92. Without silica, both were about twice as far off as predicting no change. Against internal photoemission, the conduction edges of insulators other than silica lay 0.5 eV too low on silicon, on average, and 0.5 eV too high on germanium. Barriers for holes were 0.7 eV too high on average, and Al₂O₃'s and HfO₂'s on silicon 0.9 to 2.3 eV too high. Nine of the alloy channels weren't compared, SiGe among them. The channel's gap, which the barrier for electrons subtracts, is unchecked, as are the density, the permittivity and the bonds.", "properties": {}}, "known_limit": "Where our DFT code holds a lanthanide's 4f shell in the core, it uses pslibrary's PAW files with an added f projector. That projector was set by agreement with VASP, so a repeat in VASP isn't wholly independent.", "caveats": ["The potential feels no long-range field, and it sets where the ions near the interface end up, and so the interface's dipole. Melting eight pairs again in r²SCAN moved their mean barriers by up to 0.7 eV, and the standard errors leave that out.", "A stack has a gap if r²SCAN gives it over 0.3 eV at its one k-point. The others are averaged in, and the mean is unsound if they are the majority.", "The learned potential treated Dy as Y. DFT has Dy with its 4f shell in the core, so the edges leave out any 4f levels.", "By our own rule, a cell is partly crystallised if its cations' strongest Bragg peak is over half a perfect crystal's. Glassy ones have 0.15 to 0.4 of it, and some lie between.", "The hybrid's gaps of these glasses can miss those of real films by about 2 eV either way. Silica's is 9.9 eV against a measured 8.9 (Afanas'ev and Stesmans, 2000)."], "against_photoemission": "This very pair wasn't compared. In the check's Al₂O₃ on Ge, the insulator's conduction edge over the channel's valence edge is 0.58 eV above one group's measured value, and the barrier for holes is 0.48 eV above what follows from that group's gap of the insulator. This design may miss by another amount.", "percent_of_stacks_with_a_gap": 80.0, "channel_gap_ev": 0.618, "values": {"electron_barrier_ev": 2.758, "hole_barrier_ev": 3.448, "insulator_gap_ev": 6.825, "density_g_cm3": 4.24, "optical_permittivity": 2.916}, "standard_errors_of_sampling": {"electron_barrier_ev": 0.121, "hole_barrier_ev": 0.13, "insulator_gap_ev": 0.062, "density_g_cm3": 0.052, "optical_permittivity": 0.028}, "standard_deviation_between_stacks_ev": 0.341, "with_the_glass_edges_from": {"r2scan": {"electron_barrier_ev": 1.96, "hole_barrier_ev": 1.746}, "hse06": {"electron_barrier_ev": 2.218, "hole_barrier_ev": 2.551}, "dielectric_dependent_pbe0_at_rest": {"electron_barrier_ev": 2.87, "hole_barrier_ev": 3.56}}, "tests_of_the_structures": {"stacks": {"calculated": 10, "passed": 10}, "cells_of_the_glass": {"calculated": 6, "passed": 6}}, "definitions": "The barrier for holes is the channel's valence edge less the insulator's, and that for electrons is the insulator's conduction edge less the channel's. By our own rule, the glass's valence edge passes over one filled level for every 20 anions, which in oxides usually puts it 0.2 to 0.7 eV under the highest, and with nitrogen can put it further. Its conduction edge passes over up to as many empty levels that are spread over fewer than ten atoms.", "run_times": ["r²SCAN and HSE06 on the channel's crystal in our DFT code (8 atoms): 44 s on 16 vCPUs (Intel Xeon).", "melt and quench of the insulator on the channel with PET-MAD, 10 runs (244 atoms): 864 to 1,401 s each on 16 vCPUs (AMD EPYC).", "r²SCAN relaxation of the stack in our DFT code, 10 runs (244 atoms): 256 to 697 s each on 16 vCPUs (AMD EPYC, Intel Xeon).", "melt, quench and vibrations of the glass with PET-MAD, on its energy's gradient, 6 runs (115 atoms): 3,983 to 4,101 s each on 4 vCPUs (AMD EPYC).", "r²SCAN relaxation of the glass in our DFT code, 6 runs (115 atoms): 103 to 271 s each on 16 vCPUs (AMD EPYC, Intel Xeon).", "levels of the glass in our DFT code, once with HSE06 and twice with dielectric-dependent PBE0, 6 runs (115 atoms): 166 to 311 s each on 16 vCPUs (AMD EPYC, Intel Xeon)."]}